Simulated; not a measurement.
{"formula": "Ag2MgSiS4", "space_group": "I-4", "property": "point defect", "of": {"defect": "Ag vacancy", "site": ["Ag", "2c", 0, 0.5, 0.25]}, "method": {"name": "r²SCAN supercell at one k-point, searched from several starting structures in PBEsol, corrected for its size, and set against HSE06's band edges", "program": "VASP 6.6.1, with our DFT code for the band edges and the permittivity, and pydefect 0.10.1 for the correction"}, "notes": ["The remaining notes are on the crystal's structure and ground state.", "r²SCAN puts Cu's and Ag's filled d levels too high, so such a compound's gap is typically 0.6 to 1.1 eV too narrow, and can close."], "caution": "Some of these results are doubtful; see the notes after them.", "structure": {"cell": {"a": 5.714, "c": 10.617}, "sites": [["Ag", "2a", 0, 0, 0], ["Ag", "2c", 0, 0.5, 0.25], ["Mg", "2b", 0, 0, 0.5], ["Si", "2d", 0, 0.5, 0.75], ["S", "8g", 0.2088, 0.276, 0.6348]], "relaxed_in": "r²SCAN", "starting_structure": "a calculated one from the Alexandria database"}, "values": {"stable_charges": null, "transition_levels": null, "formation_energy_with_fermi_level_at_valence_band_top_eV": null, "formation_energy_with_fermi_level_in_mid_gap_eV": null}, "ground_state": {"method": "r²SCAN", "program": "our DFT code", "energy_above_hull_meV_per_atom": 6, "magnetic_order": "none"}, "notes_on_the_results": {"notes": ["Charges from +1 to −1 were calculated, in a supercell of 48 atoms whose images lie 10.5 Å apart. There, at one mean-value k-point, away from Γ, VASP relaxed seven defect structures with PBEsol, and then, with r²SCAN, the best at each charge that the defect held. A relaxation stops, often at its first step in the second functional, once it is predicted to gain under 4 meV more in the first or 8 meV in the second, and that gain is counted. One that runs out of steps may have up to 50 meV left. The size correction (after Kumagai and Oba) uses a static permittivity of 7.3 to 7.9 by axis. Of two sites it is on the one that is lowest at a charge of −1, by 0.17 eV in PBEsol. Its other charges were started only there, and on another site its levels may differ.", "The band edges are HSE06's, by our DFT code, 2.9 eV apart. Aligned by the mean electrostatic potential, HSE06's valence-band top lies 0.53 eV below r²SCAN's, and its conduction-band bottom 0.16 eV above r²SCAN's, whose gap is 2.24 eV with the supercell's settings. Unless it is said below, a deep level stays put while those edges move, so its depth changes by that edge's shift.", "The defect's levels aren't settled, since at a charge of +1 the whole cell rearranged. Started from the same rearrangement, the perfect supercell gains nothing that matters in PBEsol, so the rearrangement is the defect's own, and reaches too far for this cell.", "The study goes on without counting those runs of the defect, so none of the numbers below is settled. That leaves no calculated state at a charge of +1, though one there may be stable. It may lie far lower, so any formation energy below may be far too high, and any charge beyond those that were calculated is a guess. As the Fermi level rises through the gap, the defect's charge goes from 0 to −1. (0/−1) isn't settled: at a charge of 0, no state was found that holds its hole, but with a calculated band mass of 1.2 free-electron masses that would be bound too tightly for a hydrogen-like model. It isn't known whether the defect can turn positive.", "At a charge of −1, its 4 nearest S (at first 2.60 Å away) move about 0.05 Å inwards.", "Formation energy, not settled: 0.03 eV with the Fermi level in mid-gap (1.25 eV or less at the valence-band top and −1.43 eV at the conduction-band bottom), under the conditions of growth that favour the defect most, with a chemical potential, counted from the element at 0 K, of −0.26 eV for Ag, in equilibrium with elemental S, solid Ag₁₀Si₃S₁₁ from the Materials Project and solid Ag₈SiS₆ from the Materials Project. Under the conditions that favour it least, it costs 0.26 eV more. Where the energy is below zero, the defect would form until it had moved the Fermi level. These energies put the crystal 6 meV per atom above its competing phases of other formulas, which is within the functional's error, so it is taken as level with them, which narrows the chemical potentials' range or fixes them.", "At a charge of +1 at least one starting structure didn't settle, or rearranged the whole cell, and is left out.", "These further numbers aren't settled. A state at a charge of +1 isn't counted, since the whole cell rearranged. If it is counted, then by r²SCAN's own states, at +1 and −1, the uncounted state at a charge of +1 misses being stable by 0.18 eV. With a calculated band mass of 1.2 free-electron masses, a hydrogen-like model would bind the hole at a charge of 0 by roughly 0.27 eV, though it doesn't hold for so tight an orbit."], "on_the_method": {"known_error": "This sort of defect wasn't checked systematically, but donors' levels deeper than 0.1 eV were 0.4 eV from measured ones on average, and anion vacancies' 0.6 eV; formation energies were 0.5 eV off for Schottky and Frenkel pairs, nearly all in halides, and a like calculation of neutral oxygen vacancies was 0.8 eV off."}}, "run_times": {"this_property": ["Our DFT code, r²SCAN single point (8 atoms, 4×4×4 k-mesh): 7 s on 4 vCPUs (Intel Xeon).", "Our DFT code, HSE06 single point with band energies (8 atoms, 4×4×4 k-mesh, bands at 1 k-point): 26 s on 16 vCPUs (Intel Xeon).", "Our DFT code, r²SCAN single point with band energies (8 atoms, 5×5×5 k-mesh, bands at 4 k-points): 6 s on 4 vCPUs (Intel Xeon).", "Our DFT code, r²SCAN DFPT Γ-point phonons, permittivity and Born charges with their ground state (8 atoms, 5×5×5 k-mesh, further k-points of its own for the field's response): 38 s on 16 vCPUs (Intel Xeon).", "pydefect, finite-size charge corrections, 7 runs: 2 to 3 s each on 4 vCPUs (AMD EPYC), summing to 19 s.", "Its runs, timed or not, include those on the perfect crystal, and any on an element, but not those behind its hull of competing phases."]}}